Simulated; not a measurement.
{"formula": "Zr8Fe2Pd", "space_group": "C2/m", "property": "plasma frequency and Fermi velocity", "method": {"name": "r²SCAN", "program": "The DFT code and BoltzTraP2 26.3.1", "known_error": "In our tests on 28 metals, its plasma frequencies missed the measured ones by 13% in the median and were mostly too high, most of all in the magnets Fe and FeSn, at 1.7 and 2.6 times the measured."}, "notes": ["BoltzTraP2 interpolated the bands from 2541 irreducible k-points. The sums over the Fermi surface are at 300 K, without spin–orbit coupling. The plasma frequency is Drude's, unscreened. All electrons are taken to have one mean free path λ, which isn't calculated. Correlations that make electrons heavier are left out.", "These are the figures of the magnetic order that is given, and can change much with that order.", "The remaining notes are on the crystal's structure and ground state.", "r²SCAN puts the magnetic metals Cr, Fe and Co too low in energy beside many of their compounds, so one that has been made can seem unstable, most of all where that element is among its competing phases.", "r²SCAN can give a metal moments that are too large, or that the real one lacks, and can choose the wrong order."], "structure": {"cell": {"a": 16.74, "b": 4.655, "c": 6.065, "beta": 110.62}, "sites": [["Zr", "4i", 0.0953, 0, 0.4862], ["Zr", "4i", 0.1798, 0, 0.0167], ["Zr", "4i", 0.2995, 0, 0.6539], ["Zr", "4i", 0.4691, 0, 0.2286], ["Fe", "4i", 0.3348, 0, 0.2607], ["Pd", "2a", 0, 0, 0]], "relaxed_in": "r²SCAN", "starting_structure": "a calculated one from the Alexandria database"}, "values": {"plasma_frequency_eV": 1.96, "rms_fermi_velocity_1e5_m_per_s": 1.93, "resistivity_times_mean_free_path_1e-16_ohm_m2": 27.7, "lowest_plasma_frequency_eV": 1.58, "highest_plasma_frequency_eV": 2.31, "resistivity_times_mean_free_path_along_best_axis_1e-16_ohm_m2": 21.8, "resistivity_times_mean_free_path_along_worst_axis_1e-16_ohm_m2": 36.8}, "ground_state": {"method": "r²SCAN", "program": "dft", "energy_above_hull_meV_per_atom": 124, "magnetic_order": "antiferromagnetic"}, "notes_on_the_results": {"notes": ["The plasma frequency is 2.31 eV at 19° from c, 1.92 along b and 1.58 at 19° from the normal to the bc plane, with a root mean square of 1.96. On their own k-mesh, these sums have 0.79 states per eV and atom at the Fermi level.", "The resistivity times λ is 21.8 × 10⁻¹⁶ Ω m² at 20° from c, 28.3 along b and 36.8 at 20° from [101], with a harmonic mean of 27.7."]}, "run_times": {"this_property": ["r²SCAN single point with band energies, 19 runs (22 atoms, 192 k-points, spin-polarised): from 87 s (bands at 52 k-points) to 7.4 min (bands at 318 k-points) on 16 vCPUs, summing to 63 min.", "BoltzTraP2, band interpolation and Boltzmann transport, 5 runs (22 atoms, 32 bands): from 5 s (52 irreducible k-points) to 63 s (2,541 irreducible k-points) on 4 vCPUs (AMD EPYC), summing to 96 s.", "Together these used 17 vCPU-hours."]}}